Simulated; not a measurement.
{"formula": "C18H20O4", "space_group": "P-1", "property": "relaxed structure and formation energy", "method": {"name": "r²SCAN+rVV10", "program": "dft", "known_error": "On molecular and organic crystals with hydrogen in our tests, none with a Hubbard U, it put 14 formation energies 0.1 eV per atom below their measured enthalpies, and made volumes 5% too small, on average. Its competing phases and elements may have used any of our builds. Put on one zero, their energies agreed within 0.13 meV per atom in nine of ten, but about one magnetic run in fifty ended in another state."}, "notes": ["The hull is built from a list of measured and predicted phases of these elements, in the same method. Most of those were relaxed by a learned potential and then loosely by DFT, which in a few left the potential's cell as it was.", "The formation energy leaves out zero-point energy, which matters with so much hydrogen.", "The cohesive energy is relative to free atoms, and not to free molecules.", "An organic compound can lie far above the hull and still keep, since its bonds change only over high barriers.", "The groups are judged by their atoms' distances, and leave out bonds to metals.", "A label such as C1 counts that element's sites, in the structure's order.", "The formation energy is relative to graphite, H₂ molecules and O₂ molecules.", "Our list of phases has no other structure of this formula, so none was compared.", "In a crystal of molecules, the gap in r²SCAN+rVV10 was typically 35 to 45% narrower than by G₀W₀ in our tests."], "values": {"formation_energy_eV_per_atom": -0.19, "energy_above_hull_meV_per_atom": 207, "cohesive_energy_eV_per_atom": 4.88, "band_gap_eV": 4.03, "gap_is_direct": false, "least_direct_gap_eV": 4.08, "density_g_per_cm3": 1.43, "volume_Å3_per_atom": 8.3, "magnetic_order": "none", "covalent_groups_of_non_metals_per_formula_unit": {"C18H20O4": 1}, "dimensions_of_bonding": 0, "is_polar": false, "nearest_neighbours_Å": {"C–H": 1.08, "C–C": 1.39, "C–O": 1.4}, "neighbours": {"C1 and C7": "2 H at 1.09 to 1.10 Å (107 to 109° apart), 1 O at 1.43 to 1.45 Å and 1 C at 1.50 Å (O–C–C 109 to 112°)", "C2 and C3": "3 C at 1.39 to 1.50 Å", "C4, C5, C6 and C9": "1 H at 1.08 to 1.09 Å and 2 C at 1.39 to 1.40 Å (C–C–C 120 to 121°)", "C8": "2 H at 1.10 Å (111° apart) and 2 O at 1.40 Å (O–C–O 114°)", "H1, H2, H3, H4, H5, H6, H7, H8, H9 and H10": "1 C at 1.08 to 1.10 Å", "O1 and O2": "2 C at 1.40 to 1.45 Å (113 to 114° apart)"}, "lowest_mixture_of_other_formulas": [{"formula": "CH4", "space_group": "I-43m", "share_of_atoms": 0.357, "formation_energy_eV_per_atom": -0.258, "structure_is_from": "the Materials Project"}, {"formula": "C", "share_of_atoms": 0.357}, {"formula": "H2O", "space_group": "R-3", "share_of_atoms": 0.286, "formation_energy_eV_per_atom": -1.067, "structure_is_from": "the Materials Project"}], "energy_above_that_mixture_meV_per_atom": 207}, "measured": ["Measured at an unlisted temperature: a = 4.378 Å, b = 8.884 Å, c = 10.376 Å, α = 71.18°, β = 84.41° and γ = 83.05° (Marsh, Acta Crystallographica B, 2009; COD 2104592). The relaxed volume is 7.9% smaller. In the measured cell, the relaxed fractional coordinates put every atom but H within 0.19 Å of its measured place, and every H within 0.32 Å. A measured place of H is often rough, above all where it was found with X-rays, which hardly see H and put it too near the atom that it is bonded to.", "Measured: volume 9.01 Å³/atom (293 K, diffraction).", "Measured: volume 9.08 Å³/atom (293 K, diffraction)."], "structure": {"cell": {"a": 4.272, "b": 8.538, "c": 10.119, "alpha": 71.69, "beta": 86.37, "gamma": 84.4}, "sites": [["C", "2i", 0.0034, 0.2482, 0.0476], ["C", "2i", 0.0381, 0.7365, 0.1019], ["C", "2i", 0.1, 0.1709, 0.6971], ["C", "2i", 0.1307, 0.1549, 0.8373], ["C", "2i", 0.1017, 0.7009, 0.3824], ["C", "2i", 0.2434, 0.6102, 0.1826], ["C", "2i", 0.279, 0.0523, 0.6317], ["C", "2i", 0.2861, 0.7608, 0.7441], ["C", "2i", 0.2735, 0.5919, 0.3225], ["H", "2i", 0.1146, 0.3552, 0.0563], ["H", "2i", 0.1237, 0.6874, 0.4918], ["H", "2i", 0.1558, 0.1375, 0.0976], ["H", "2i", 0.1629, 0.6561, 0.7383], ["H", "2i", 0.2909, 0.0564, 0.8994], ["H", "2i", 0.2908, 0.108, 0.5187], ["H", "2i", 0.3809, 0.528, 0.1342], ["H", "2i", 0.4322, 0.4935, 0.3853], ["H", "2i", 0.5182, 0.0206, 0.67], ["H", "2i", 0.5327, 0.7512, 0.7078], ["O", "2i", 0.1218, 0.9024, 0.6585], ["O", "2i", 0.2995, 0.7584, 0.8828]], "relaxed_in": "r²SCAN+rVV10", "before_relaxation": {"source": "a measured one from the Crystallography Open Database", "space_group": "P-1", "cell": {"a": 4.378, "b": 8.884, "c": 10.376, "alpha": 71.18, "beta": 84.41, "gamma": 83.05}, "sites": [["C", "2i", 0.0108, 0.2508, 0.039], ["C", "2i", 0.0398, 0.736, 0.1054], ["C", "2i", 0.0784, 0.1674, 0.7002], ["C", "2i", 0.1163, 0.155, 0.8351], ["C", "2i", 0.1186, 0.709, 0.3748], ["C", "2i", 0.2396, 0.6133, 0.1824], ["C", "2i", 0.248, 0.0476, 0.6374], ["C", "2i", 0.2566, 0.7663, 0.7484], ["C", "2i", 0.2775, 0.5997, 0.3164], ["H", "2i", 0.1032, 0.3427, 0.0406], ["H", "2i", 0.146, 0.6984, 0.4681], ["H", "2i", 0.1472, 0.1574, 0.0783], ["H", "2i", 0.1582, 0.6757, 0.7478], ["H", "2i", 0.2532, 0.0696, 0.888], ["H", "2i", 0.266, 0.095, 0.54], ["H", "2i", 0.3513, 0.5379, 0.1422], ["H", "2i", 0.4143, 0.5144, 0.3694], ["H", "2i", 0.4522, 0.0199, 0.6692], ["H", "2i", 0.4606, 0.7588, 0.7062], ["O", "2i", 0.0914, 0.9056, 0.671], ["O", "2i", 0.2797, 0.7594, 0.8844]]}}, "notes_on_the_results": {"notes": ["DFT reaches this structure both by itself and after a learned potential has taken the relaxation's first steps. No distortion of lower symmetry was looked for, except any that an order of spins or orbitals brings, so the crystal may be unstable against one.", "Its volume ends 8% smaller than in the measured structure from which it began. The calculation leaves out thermal and zero-point expansion.", "The strongest bonds, judged by their lengths, form separate C₁₈H₂₀O₄ groups, and the shortest contact between those is H–H at 2.29 Å. Between atoms other than H it is C–O at 3.09 Å.", "No moments survive from a start with parallel spins.", "The band gap is indirect, from the zone-boundary point k = (0.5, 0, 0.5) to Γ. The least direct gap lies at a point near k = (0, 0.05, 0.13). Here k is in the reciprocal axes of the conventional cell."]}, "run_times": {"relaxation_and_ground_state": ["The learned potential PET-MAD, first guess at the structure, which DFT may not use (42 atoms): 30 s on 4 vCPUs (AMD EPYC).", "r²SCAN+rVV10 single point, 2 runs (42 atoms, 30 k-points, spin-polarised): 8 to 12 s each on 16 vCPUs (Intel Xeon).", "r²SCAN+rVV10 relaxation, 4 runs (42 atoms): from 20 s (16 k-points, 10 steps) to 60 s (30 k-points, 15 steps) on 16 vCPUs (Intel Xeon), summing to 2.1 min.", "r²SCAN+rVV10 single point with band energies, 3 runs (42 atoms, 30 k-points): from 9 s (bands at 15 k-points) to 12 s (bands at 110 k-points) on 16 vCPUs (Intel Xeon), summing to 32 s.", "Together these used 49 vCPU-minutes."]}}